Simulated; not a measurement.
{"formula": "KBePO4", "space_group": "Pna2_1", "property": "Pockels effect", "method": {"name": "r²SCAN perturbation theory for χ⁽²⁾, the Raman tensors, the Born charges and the vibrations at Γ, in a clamped cell at 0 K and at low optical frequency", "program": "The DFT code, with our own scripts for combining those by Veithen, Gonze and Ghosez's formula", "known_error": "In our tests on ten bulk crystals with gaps over 1.5 eV in r²SCAN, a main entry was typically 16% from the measured one and 0.6 to 1.3 times it, but three or four times off against films of AlN and GaN, and other entries were rougher."}, "notes": ["r is in Voigt's notation, with x, y and z along a, b and c. Symmetry gives the entries that aren't listed, and all change sign in the inverted crystal.", "Each largest value is over all polarisations of the light and directions of the field. The field's sense, which isn't given, is the one that makes r positive, and its parts' signs follow that.", "A field E changes the refractive index n by −n³rE/2.", "A direction in square brackets is a lattice vector's.", "The remaining notes are on the crystal's structure and ground state.", "The gap in r²SCAN is typically 20 to 30% too narrow, by our tests."], "values": {"largest_r_pm_per_V": 0.85, "largest_n3r_pm_per_V": 3.17, "largest_n3r_over_the_permittivity_along_the_field_pm_per_V": 0.46, "of_the_largest_r": {"light_polarised": "at θ = 55° from z and φ = 90° from x", "field": "at θ = 62° from z and φ = 90° from x", "electrons_part_pm_per_V": 0.39, "ions_part_pm_per_V": 0.46, "clamped_permittivity_along_the_field": 6.89, "vibrations_that_give_most": [{"frequency_cm-1": 106, "part_pm_per_V": 0.29, "kinetic_energy": "69% on O and 19% on K"}, {"frequency_cm-1": 96, "part_pm_per_V": 0.15, "kinetic_energy": "91% on K"}]}, "of_the_largest_n3r_over_the_permittivity": {"light_polarised": "along [011]", "field": "at θ = 51° from z and φ = 90° from x", "refractive_index": 1.548, "r_pm_per_V": 0.85, "electrons_part_pm_per_V": 0.39, "ions_part_pm_per_V": 0.46, "clamped_permittivity_along_the_field": 6.79, "vibrations_that_give_most": [{"frequency_cm-1": 106, "part_pm_per_V": 0.24, "kinetic_energy": "69% on O and 19% on K"}, {"frequency_cm-1": 96, "part_pm_per_V": 0.2, "kinetic_energy": "91% on K"}]}, "r_pm_per_V": {"r42": -0.81, "r23": -0.77, "r13": 0.5, "r33": 0.39, "r51": 0.11}, "electrons_parts_pm_per_V": {"r42": -0.38, "r23": -0.38, "r13": 0.0, "r33": 0.31, "r51": 0.0}, "ions_parts_pm_per_V": {"r42": -0.43, "r23": -0.39, "r13": 0.5, "r33": 0.08, "r51": 0.11}, "refractive_indices_for_light_polarised": {"along a": 1.549, "along b": 1.547, "along c": 1.553}}, "structure": {"cell": {"a": 8.342, "b": 8.503, "c": 4.93}, "sites": [["K", "4a", 0.0019, 0.2133, 0], ["Be", "4a", 0.1836, 0.4113, 0.5112], ["P", "4a", 0.191, 0.5813, 0.0126], ["O", "4a", 0.009, 0.5914, 0.0126], ["O", "4a", 0.241, 0.2388, 0.6096], ["O", "4a", 0.2474, 0.043, 0.2255], ["O", "4a", 0.2486, 0.4513, 0.2085]], "relaxed_in": "r²SCAN", "starting_structure": "a measured one from the Crystallography Open Database"}, "ground_state": {"method": "r²SCAN", "program": "dft", "energy_above_hull_meV_per_atom": 0, "magnetic_order": "none"}, "notes_on_the_results": {"notes": ["The electrons' response keeps r²SCAN's own gap, which is about 6.1 eV on its k-mesh, though a mesh can miss the band edges. The cell is clamped, as above its acoustic resonances, so the part that a piezoelectric strain adds is left out.", "The product n³r is largest for about the same light and field as r."]}, "run_times": {"this_property": ["r²SCAN DFPT Raman tensors and χ⁽²⁾ with their ground state (28 atoms, 16 k-points, 45-point k-mesh for the density and further k-points of its own for the field's response): 85 s on 16 vCPUs (Intel Xeon).", "r²SCAN DFPT Γ-point phonons, permittivity and Born charges with their ground state (28 atoms, 24 k-points, further k-points of its own for the field's response): 67 s on 16 vCPUs (AMD EPYC).", "Together these used 41 vCPU-minutes."]}}